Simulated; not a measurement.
{"conductor": "Ru (hcp)", "boundary": "(11-29)[1-100] symmetric tilt boundary", "disorientation_deg": 39, "series": ["The resistance of grain boundaries in Ru (hcp): symmetric tilt about [1-100]", "The resistance of the (11-29)[1-100] symmetric tilt boundary in hcp conductors"], "method": "Landauer transmission at zero bias between two semi-infinite perfect crystals, from plane-wave PAW DFT in our DFT code, in r²SCAN, PBEsol and LAK (the meta-GGA of Lebeda, Aschebrock and Kümmel), all on one structure. The junction's potential comes from a slab of 214 atoms, with about 15 Å or more of each crystal, k-points that span 38 Å or more, a Gaussian smearing of 0.1 eV and no search for lower electronic states. Each crystal's potential comes from a bulk run of its own. The plane waves fade out smoothly around 450 eV in r²SCAN, 360 eV in PBEsol and 570 eV in LAK. The conductance per area, G, is averaged over the electrons' energies at 300 K, with the atoms at rest, and is summed over 192 inequivalent k-points in r²SCAN, which the program refined. With G₁ and G₂ the perfect crystals' ballistic conductances, the specific resistance is 1/G − (1/G₁ + 1/G₂)/2, a formula that takes the arriving electrons' directions to be randomised. 1 fΩ m² is 10⁻¹⁵ Ω m². In r²SCAN, PBEsol and LAK we left out the program's second self-consistent run, at 300 K and on refined k-points.", "structure_found_by": "The clean boundary is flat, ordered and at 0 K. 623 trials on interatomic potentials, ranked by the learned potential PET-MAD, proposed its forms. r²SCAN relaxed the best in a periodic bicrystal, whose boundaries are about 12 Å apart, and this is the lowest that ended soundly, or the simplest that ties with it. It was then set between two perfect crystals at r²SCAN's lattice, which were held at the offset of that bicrystal's grains, and r²SCAN relaxed the 18 Å between them again, in a slab with about 7 Å or more of each.", "tests": "On 15 ordered grain boundaries in 11 conductors, 25 Å of each crystal in the slab changed the resistance by at most 0.5%. Relaxing a region about 10 Å thicker around each of those boundaries changed its resistance by at most 2%. As a second code, SIESTA with TBtrans repeated 200 of our smaller ordered boundaries in PBEsol, on the same structures and by the same formula. Of those, 95 had a guest, and 183 were drawn at random. It gave no result on 2 more. Our DFT code's whole resistance differed from SIESTA's by a median 1.3%, and by at most 20%.", "lab_check": "This method missed its lab check. As a share of what measured polycrystals show for each boundary crossed, which is itself uncertain by up to twofold, the median resistance of clean coincidence boundaries was about 90% in Al, 20% in Cu and 20% in Ni. Against less certain measurements it was about 50% in Au and 80% in Mo. Aluminium's coherent twin resisted 9 times as much as in its one measurement, in each of two programs. Earlier studies by this method missed too, as real boundaries in bulk metals resisted more than the calculated ones.", "doubts": ["Some of these results are doubtful; see the notes after them."], "results": {"r²SCAN": {"specific_resistance_fOhm_m2": 0.696, "conductance_per_fOhm_m2": 0.7887, "perfect_crystal's_ballistic_conductance_per_fOhm_m2": 1.75, "percent_of_channels_reflected": 54.9, "program's_estimate_of_the_k_sum's_error_in_the_conductance_percent": 0.9}, "PBEsol": {"specific_resistance_fOhm_m2": 0.694, "conductance_per_fOhm_m2": 0.7882, "perfect_crystal's_ballistic_conductance_per_fOhm_m2": 1.74, "percent_of_channels_reflected": 54.7, "program's_estimate_of_the_k_sum's_error_in_the_conductance_percent": 0.8}, "LAK": {"specific_resistance_fOhm_m2": 0.706, "conductance_per_fOhm_m2": 0.7837, "perfect_crystal's_ballistic_conductance_per_fOhm_m2": 1.75, "percent_of_channels_reflected": 55.3, "program's_estimate_of_the_k_sum's_error_in_the_conductance_percent": 0.9}}, "range_across_methods_as_percent_of_their_mean": 1.8, "resistivity_that_one_such_boundary_across_a_line_every_10_nm_would_add_uOhm_cm": {"r²SCAN": 6.96, "PBEsol": 6.94, "LAK": 7.06}, "copper_calculated_likewise": {"boundary": "Σ5 (210)[001] symmetric tilt boundary", "specific_resistance_fOhm_m2": {"r²SCAN": 0.142, "PBEsol": 0.14, "LAK": 0.146}, "this_boundary's_over_that": {"r²SCAN": 4.9, "PBEsol": 5.0, "LAK": 4.8}}, "the_boundary": {"about": "In r²SCAN, for the clean boundary in the periodic bicrystal. A bond joins atoms within 3.24 Å. An atom is disturbed if its neighbours lie, as a root mean square, over a tenth of the shortest bond from their places in either grain.", "lattice_constants_A": [2.704, 2.704, 4.262], "energy_J_m2": 2.138, "excess_volume_A3_per_A2": 0.32, "repeat's_area_A2": 60.4, "the_boundary's_plane_is": "no mirror or glide plane", "disturbed_atoms_per_nm2": 36.4, "net_bonds_missing_per_nm2": 21.5, "shortest_distances_A": {"bicrystal": {"Ru–Ru": 2.37}, "bulk": {"Ru–Ru": 2.64}}}, "its_electrons": {"method": "r²SCAN", "percent_reflected_at_0.15_eV_below_the_Fermi_level_at_it_and_0.15_eV_above": [55, 55, 55], "least_and_most_Bader_charge_e": {"between_the_crystals": {"Ru": [-0.07, 0.04]}, "in_the_lower_crystal": {"Ru": 0.0}}}, "structure": {"repeat_in_the_plane_A": [[4.6836, 0.0, 0.0], [-2.3418, 12.8934, 0.0]], "lower_crystal": {"fills_the_heights_below_A": 3.227, "vectors_A": [[4.6836, 0.0, 0.0], [2.3418, 12.8934, 0.0], [2.3418, 1.276, 0.447]], "atoms_A": [["Ru", 1.172, 7.438, 4.233], ["Ru", 2.733, 6.733, 6.244]]}, "atoms_between_A": [["Ru", 1.17, 4.885, 3.332], ["Ru", 0.391, 11.963, 3.568], ["Ru", 3.514, 6.151, 3.801], ["Ru", 0.391, 0.345, 4.01], ["Ru", 1.17, 7.434, 4.232], ["Ru", 2.733, 1.619, 4.454], ["Ru", -1.168, 8.707, 4.686], ["Ru", 0.389, 2.887, 4.923], ["Ru", 1.177, 9.975, 5.138], ["Ru", 2.728, 4.167, 5.34], ["Ru", -1.166, 11.251, 5.581], ["Ru", 0.392, 5.439, 5.799], ["Ru", 1.174, 12.524, 6.037], ["Ru", 2.729, 6.725, 6.242], ["Ru", 1.176, 0.911, 6.477], ["Ru", 0.391, 8.002, 6.707], ["Ru", 3.509, 2.18, 6.915], ["Ru", 2.735, 9.266, 7.155], ["Ru", 1.173, 3.47, 7.356], ["Ru", 0.393, 10.546, 7.596], ["Ru", 3.514, 4.724, 7.793], ["Ru", -1.936, 11.834, 8.042], ["Ru", 1.134, 6.031, 8.239], ["Ru", 2.748, 0.22, 8.497], ["Ru", -1.162, 7.298, 8.701], ["Ru", 0.371, 1.486, 8.941], ["Ru", 1.177, 8.561, 9.18], ["Ru", 2.781, 2.776, 9.356], ["Ru", -1.165, 9.856, 9.594], ["Ru", 0.352, 4.071, 9.819], ["Ru", 1.218, 11.127, 10.007], ["Ru", 2.672, 5.27, 10.129], ["Ru", -1.179, 12.456, 10.468], ["Ru", 0.451, 6.563, 10.779], ["Ru", 3.601, 0.839, 11.066], ["Ru", 2.766, 7.885, 11.189], ["Ru", 1.237, 2.134, 11.267], ["Ru", 0.424, 9.131, 11.611], ["Ru", 2.69, 10.455, 12.055], ["Ru", 0.319, 11.619, 12.323], ["Ru", 3.491, 5.414, 12.351], ["Ru", 1.093, 4.378, 12.411], ["Ru", 3.548, 2.776, 12.95], ["Ru", 1.967, 8.488, 13.503], ["Ru", 1.102, 1.355, 13.54], ["Ru", -0.321, 7.424, 13.623], ["Ru", 3.541, 0.226, 13.995], ["Ru", 1.916, 6.049, 14.231], ["Ru", -1.18, 11.795, 14.405], ["Ru", -0.346, 4.748, 14.629], ["Ru", 1.149, 10.594, 14.778], ["Ru", 1.951, 3.451, 14.978], ["Ru", -1.132, 9.29, 15.306], ["Ru", -0.382, 2.24, 15.458], ["Ru", 1.135, 7.987, 15.799], ["Ru", 1.96, 0.916, 15.959], ["Ru", -1.162, 6.732, 16.202], ["Ru", 1.955, 12.536, 16.414], ["Ru", 1.184, 5.428, 16.63], ["Ru", -0.389, 11.252, 16.826], ["Ru", 3.503, 4.168, 17.054], ["Ru", 1.949, 9.995, 17.307], ["Ru", 1.175, 2.893, 17.491], ["Ru", -0.407, 8.704, 17.751], ["Ru", 3.525, 1.625, 17.932], ["Ru", 1.952, 7.413, 18.203], ["Ru", 1.176, 0.337, 18.396], ["Ru", -0.388, 6.138, 18.63], ["Ru", 1.171, 11.955, 18.842], ["Ru", 1.956, 4.864, 19.083], ["Ru", -1.173, 10.687, 19.306], ["Ru", -0.384, 3.59, 19.512], ["Ru", 1.169, 9.405, 19.736], ["Ru", 1.956, 2.32, 19.961], ["Ru", -1.172, 8.133, 20.207], ["Ru", 4.295, 1.05, 20.42], ["Ru", 1.168, 6.853, 20.646], ["Ru", -0.388, 12.666, 20.854], ["Ru", 3.513, 5.577, 21.086], ["Ru", 1.949, 11.4, 21.318]], "upper_crystal": {"fills_the_heights_above_A": 21.428, "vectors_A": [[-4.6836, 0.0, 0.0], [-2.3418, -12.8934, 0.0], [-2.3418, -1.276, 0.447]], "atoms_A": [["Ru", 1.17, 5.455, 16.623], ["Ru", -0.391, 6.16, 18.635]]}}, "notes_on_the_results": {"doubts": ["In the transmission's longer slab r²SCAN leaves a force of 0.15 eV/Å on a relaxed atom."]}, "run_times": ["r²SCAN relaxation between two leads, in our DFT code (142 atoms): 378 s on 32 vCPUs (Intel Xeon).", "r²SCAN transmission in our DFT code (214 atoms): 342 s on one H100.", "PBEsol transmission in our DFT code (214 atoms): 287 s on one H100.", "LAK transmission in our DFT code (214 atoms): 392 s on one H100."]}